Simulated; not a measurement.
{"material": "amorphous MgO on Si", "family": "amorphous insulators on silicon, germanium and other cubic channels", "design": {"channel": "Si", "host": "Mg", "guest": null, "share": 0.3, "nitrogen": 0}, "what": "one periodic stack of amorphous MgO and Si(001), with two interfaces", "formula": "Mg73O89Si88", "method": "A stack is periodic, with two abrupt interfaces on Si(001), and has no native oxide, interlayer, hydrogen or fixed charge. The insulator has just enough extra anions to take the electrons of the faces' cut bonds. The insulator was melted and quenched between the faces by the learned potential PET-MAD, with every mass set to 25 u, under restraints that keep the channel whole, its back bonds free of anions, the anions apart and the film unpolarised. Then r²SCAN relaxed it for up to about eight steps at one k-point, with the channel's inner planes held, and lined up the two sides by the potentials at their atoms. The insulator's edges are medians over 6 cells of the glass alone, which PET-MAD quenched and r²SCAN relaxed. They are from PBE0 with 1/ε∞ of exact exchange, in one snapshot of PET-MAD's zero-point and 300 K vibrations. The channel's edges are HSE06's at r²SCAN's lattice, with the valence edge raised as spin–orbit coupling raises r²SCAN's. The code is our DFT code, but for the channel's lattice and spin–orbit shift and the glass's ε∞, which are VASP's.", "check_against_measurements": {"summary": "This method failed its check, against internal photoemission from one group on 12 channels and photoemission from seven groups on silicon. Between channels, a change in the insulator's conduction edge over the channel's valence edge was 0.68 eV off (root mean square), where 0.5 was allowed and predicting no change gives 0.70. A change of insulator was 0.69 eV off for electrons, against 0.64, and 0.87 for holes, against 0.92. Without silica, both were about twice as far off as predicting no change. Against internal photoemission, the conduction edges of insulators other than silica lay 0.5 eV too low on silicon, on average, and 0.5 eV too high on germanium. Barriers for holes were 0.7 eV too high on average, and Al₂O₃'s and HfO₂'s on silicon 0.9 to 2.3 eV too high. Nine of the alloy channels weren't compared, SiGe among them. The channel's gap, which the barrier for electrons subtracts, is unchecked, as are the density, the permittivity and the bonds.", "properties": {}}, "caveats": ["The potential feels no long-range field, and it sets where the ions near the interface end up, and so the interface's dipole. Melting eight pairs again in r²SCAN moved their mean barriers by up to 0.7 eV, and the standard errors leave that out.", "A stack has a gap if r²SCAN gives it over 0.3 eV at its one k-point. The others are averaged in, and the mean is unsound if they are the majority.", "By our own rule, a cell is partly crystallised if its cations' strongest Bragg peak is over half a perfect crystal's. Glassy ones have 0.15 to 0.4 of it, and some lie between.", "The hybrid's gaps of these glasses can miss those of real films by about 2 eV either way. Silica's is 9.9 eV against a measured 8.9 (Afanas'ev and Stesmans, 2000)."], "against_photoemission": "In this design's mean, the insulator's conduction edge over the channel's valence edge is 0.89 eV below one group's measured value, and the barrier for holes is 0.45 eV above what follows from that group's gap of the insulator.", "this_stack": {"electron_barrier_ev": 1.177, "hole_barrier_ev": 3.366, "r2scan_gap_at_one_k_point_ev": 1.244}, "mean_of_all_stacks": {"electron_barrier_ev": 1.363, "hole_barrier_ev": 3.18, "percent_with_a_gap": 100.0}, "partly_crystallised": false, "strongest_bragg_peak_of_the_cations": 0.282, "mean_atom_of_the_channel_faces": {"bonds_to_insulator_anions": 2.0, "bonds_to_insulator_cations": 0.125, "bonds_along_the_face": 0.0, "share_with_under_four_bonds": 0.0}, "largest_force_left_ev_angstrom": 0.138, "quench_ps": 14.4, "structure_from_learned_potential": {"lattice_angstrom": [[10.88, 0.0, 0.0], [0.0, 10.88, 0.0], [0.0, 0.0, 31.574]], "sites_fractional": [["Si", 0.01, 0.0346, 0.4313], ["Si", 0.2314, 0.2284, 0.4343], ["Si", 0.9779, 0.4722, 0.4226], ["Si", 0.2574, 0.7711, 0.4339], ["Si", 0.4823, 0.9651, 0.4395], ["Si", 0.7679, 0.2683, 0.4271], ["Si", 0.5369, 0.5246, 0.4315], ["Si", 0.7589, 0.7285, 0.4296], ["Si", 0.1327, 0.3681, 0.3872], ["Si", 0.38, 0.1177, 0.3939], ["Si", 0.122, 0.8832, 0.3903], ["Si", 0.376, 0.6271, 0.3929], ["Si", 0.6265, 0.3789, 0.3861], ["Si", 0.8767, 0.1307, 0.3843], ["Si", 0.6322, 0.8743, 0.3931], ["Si", 0.8792, 0.6202, 0.3818], ["Si", 0.0035, 0.2525, 0.3427], ["Si", 0.2519, 0.0024, 0.3464], ["Si", 0.0047, 0.7554, 0.3445], ["Si", 0.2552, 0.5021, 0.3466], ["Si", 0.4969, 0.2472, 0.347], ["Si", 0.7488, 0.9989, 0.3459], ["Si", 0.5024, 0.7512, 0.3473], ["Si", 0.7485, 0.499, 0.3416], ["Si", 0.125, 0.125, 0.3015], ["Si", 0.375, 0.375, 0.3015], ["Si", 0.125, 0.625, 0.3015], ["Si", 0.375, 0.875, 0.3015], ["Si", 0.625, 0.125, 0.3015], ["Si", 0.875, 0.375, 0.3015], ["Si", 0.625, 0.625, 0.3015], ["Si", 0.875, 0.875, 0.3015], ["Si", 0.0, 0.0, 0.2584], ["Si", 0.25, 0.25, 0.2584], ["Si", 0.0, 0.5, 0.2584], ["Si", 0.25, 0.75, 0.2584], ["Si", 0.5, 0.0, 0.2584], ["Si", 0.75, 0.25, 0.2584], ["Si", 0.5, 0.5, 0.2584], ["Si", 0.75, 0.75, 0.2584], ["Si", 0.125, 0.375, 0.2154], ["Si", 0.375, 0.125, 0.2154], ["Si", 0.125, 0.875, 0.2154], ["Si", 0.375, 0.625, 0.2154], ["Si", 0.625, 0.375, 0.2154], ["Si", 0.875, 0.125, 0.2154], ["Si", 0.625, 0.875, 0.2154], ["Si", 0.875, 0.625, 0.2154], ["Si", 0.0, 0.25, 0.1723], ["Si", 0.25, 0.0, 0.1723], ["Si", 0.0, 0.75, 0.1723], ["Si", 0.25, 0.5, 0.1723], ["Si", 0.5, 0.25, 0.1723], ["Si", 0.75, 0.0, 0.1723], ["Si", 0.5, 0.75, 0.1723], ["Si", 0.75, 0.5, 0.1723], ["Si", 0.125, 0.125, 0.1292], ["Si", 0.375, 0.375, 0.1292], ["Si", 0.125, 0.625, 0.1292], ["Si", 0.375, 0.875, 0.1292], ["Si", 0.625, 0.125, 0.1292], ["Si", 0.875, 0.375, 0.1292], ["Si", 0.625, 0.625, 0.1292], ["Si", 0.875, 0.875, 0.1292], ["Si", 0.9997, 0.0026, 0.0858], ["Si", 0.2492, 0.2504, 0.0852], ["Si", 0.9998, 0.5037, 0.0859], ["Si", 0.2497, 0.7475, 0.085], ["Si", 0.5014, 0.0036, 0.0846], ["Si", 0.7468, 0.2492, 0.0853], ["Si", 0.4976, 0.5048, 0.0854], ["Si", 0.7514, 0.7487, 0.0854], ["Si", 0.1238, 0.3789, 0.0431], ["Si", 0.3768, 0.132, 0.0403], ["Si", 0.1233, 0.875, 0.0431], ["Si", 0.3732, 0.6245, 0.0392], ["Si", 0.6224, 0.3798, 0.0431], ["Si", 0.8735, 0.1249, 0.0417], ["Si", 0.6328, 0.8785, 0.0423], ["Si", 0.8782, 0.6274, 0.041], ["Si", 0.9768, 0.2757, 0.0021], ["Si", 0.2667, 0.9828, 0.0017], ["Si", 0.9866, 0.7689, 0.9973], ["Si", 0.2604, 0.479, 0.9963], ["Si", 0.4808, 0.2813, 0.9975], ["Si", 0.7777, 0.9778, 0.9967], ["Si", 0.4885, 0.7739, 0.0011], ["Si", 0.7674, 0.4836, 0.0003], ["Mg", 0.5373, 0.0341, 0.7531], ["Mg", 0.0966, 0.591, 0.9095], ["Mg", 0.8592, 0.4983, 0.6712], ["Mg", 0.174, 0.4769, 0.569], ["Mg", 0.3525, 0.0984, 0.8636], ["O", 0.7777, 0.0057, 0.5477], ["O", 0.7184, 0.1152, 0.7541], ["O", 0.6338, 0.8754, 0.7983], ["O", 0.4616, 0.479, 0.8954], ["Mg", 0.3009, 0.9975, 0.6875], ["O", 0.0455, 0.8105, 0.5468], ["O", 0.2516, 0.2213, 0.8914], ["O", 0.9349, 0.0901, 0.6388], ["Mg", 0.4931, 0.4475, 0.6319], ["Mg", 0.4517, 0.6599, 0.9075], ["O", 0.0475, 0.7239, 0.953], ["O", 0.4952, 0.6222, 0.6173], ["O", 0.1523, 0.2992, 0.5727], ["Mg", 0.9715, 0.2333, 0.6741], ["Mg", 0.3004, 0.0266, 0.7835], ["O", 0.8718, 0.3787, 0.9853], ["O", 0.5228, 0.0276, 0.5818], ["Mg", 0.1028, 0.4266, 0.6504], ["O", 0.9452, 0.5024, 0.8928], ["O", 0.9972, 0.2175, 0.8637], ["Mg", 0.7458, 0.0234, 0.7017], ["O", 0.0232, 0.9773, 0.8977], ["Mg", 0.3839, 0.3939, 0.5121], ["O", 0.4939, 0.0301, 0.8957], ["Mg", 0.6978, 0.6455, 0.5076], ["O", 0.8265, 0.6876, 0.797], ["Mg", 0.2665, 0.7871, 0.8481], ["Mg", 0.9145, 0.3355, 0.9162], ["O", 0.017, 0.7907, 0.6476], ["Mg", 0.6194, 0.4139, 0.9188], ["O", 0.7824, 0.3447, 0.8085], ["O", 0.8299, 0.7441, 0.4762], ["O", 0.8764, 0.3693, 0.4401], ["Mg", 0.084, 0.4095, 0.744], ["O", 0.8108, 0.7793, 0.882], ["Mg", 0.9978, 0.6763, 0.5966], ["Mg", 0.1422, 0.9589, 0.5689], ["Mg", 0.1548, 0.1772, 0.7338], ["Mg", 0.8201, 0.2153, 0.85], ["O", 0.4027, 0.2782, 0.6298], ["O", 0.3049, 0.778, 0.9076], ["Mg", 0.2453, 0.7549, 0.7498], ["O", 0.6047, 0.7455, 0.5458], ["Mg", 0.6444, 0.354, 0.5106], ["O", 0.7134, 0.5323, 0.9554], ["O", 0.4584, 0.1027, 0.8077], ["Mg", 0.6282, 0.4138, 0.8269], ["O", 0.9229, 0.0066, 0.4712], ["Mg", 0.1382, 0.8533, 0.9195], ["Mg", 0.7865, 0.991, 0.796], ["Mg", 0.3723, 0.2705, 0.7793], ["O", 0.0122, 0.5299, 0.4674], ["Mg", 0.4635, 0.7897, 0.7051], ["O", 0.1364, 0.9986, 0.717], ["Mg", 0.7964, 0.4264, 0.589], ["O", 0.074, 0.7367, 0.7422], ["Mg", 0.9217, 0.4463, 0.5143], ["Mg", 0.8064, 0.6136, 0.9087], ["Mg", 0.1155, 0.6681, 0.6827], ["O", 0.2834, 0.0635, 0.5491], ["O", 0.2111, 0.5073, 0.9489], ["O", 0.739, 0.0251, 0.95], ["Mg", 0.816, 0.2738, 0.754], ["O", 0.2743, 0.2763, 0.4814], ["O", 0.2258, 0.4617, 0.8564], ["Mg", 0.9833, 0.2253, 0.5871], ["O", 0.121, 0.1293, 0.4501], ["O", 0.3003, 0.6595, 0.7985], ["O", 0.7867, 0.6397, 0.7076], ["O", 0.1689, 0.5773, 0.6237], ["Mg", 0.6852, 0.7145, 0.8405], ["Mg", 0.4769, 0.7634, 0.7913], ["O", 0.3669, 0.1383, 0.7245], ["Mg", 0.4155, 0.9038, 0.93], ["Mg", 0.8425, 0.1446, 0.5126], ["O", 0.548, 0.2594, 0.9528], ["O", 0.851, 0.8904, 0.719], ["Mg", 0.647, 0.2902, 0.673], ["O", 0.0116, 0.4985, 0.7907], ["Mg", 0.573, 0.9552, 0.6463], ["O", 0.6443, 0.6312, 0.4455], ["O", 0.2671, 0.3851, 0.7396], ["O", 0.6457, 0.3623, 0.6156], ["O", 0.5028, 0.2737, 0.5383], ["Mg", 0.7875, 0.0248, 0.61], ["O", 0.5017, 0.4218, 0.695], ["Mg", 0.3942, 0.5302, 0.8372], ["O", 0.0231, 0.0821, 0.5467], ["O", 0.9585, 0.9442, 0.8046], ["Mg", 0.6375, 0.1392, 0.9182], ["O", 0.3132, 0.7868, 0.5752], ["O", 0.3853, 0.8878, 0.9932], ["O", 0.3186, 0.5443, 0.5396], ["O", 0.5988, 0.9147, 0.709], ["O", 0.474, 0.4215, 0.7951], ["Mg", 0.008, 0.9014, 0.7473], ["O", 0.9367, 0.363, 0.6315], ["O", 0.529, 0.0005, 0.487], ["O", 0.0245, 0.5171, 0.6981], ["O", 0.7472, 0.0517, 0.8555], ["Mg", 0.3629, 0.9495, 0.596], ["O", 0.2415, 0.9639, 0.8384], ["O", 0.2065, 0.1865, 0.796], ["O", 0.8807, 0.8714, 0.9836], ["O", 0.2243, 0.0025, 0.9525], ["O", 0.516, 0.4593, 0.477], ["Mg", 0.9281, 0.931, 0.5266], ["O", 0.371, 0.8645, 0.447], ["Mg", 0.6682, 0.698, 0.605], ["O", 0.1636, 0.2618, 0.6691], ["O", 0.4081, 0.8809, 0.6536], ["O", 0.5279, 0.7546, 0.9522], ["Mg", 0.3296, 0.6993, 0.6338], ["Mg", 0.5785, 0.9978, 0.8426], ["O", 0.1811, 0.7301, 0.4754], ["Mg", 0.1501, 0.2971, 0.8445], ["Mg", 0.1652, 0.1776, 0.523], ["Mg", 0.0674, 0.0424, 0.8404], ["Mg", 0.3087, 0.3883, 0.9108], ["Mg", 0.0058, 0.6882, 0.4944], ["Mg", 0.2456, 0.1975, 0.614], ["Mg", 0.9419, 0.7842, 0.8371], ["Mg", 0.4456, 0.6657, 0.559], ["Mg", 0.5473, 0.213, 0.5975], ["O", 0.7051, 0.5404, 0.8616], ["O", 0.0981, 0.7136, 0.8588], ["Mg", 0.8705, 0.496, 0.8315], ["Mg", 0.3485, 0.2982, 0.6898], ["O", 0.8709, 0.2954, 0.5455], ["O", 0.7489, 0.4936, 0.5296], ["O", 0.2094, 0.0154, 0.6276], ["Mg", 0.1436, 0.5794, 0.8194], ["Mg", 0.1154, 0.1265, 0.9207], ["Mg", 0.3956, 0.5215, 0.7395], ["Mg", 0.934, 0.6228, 0.7505], ["O", 0.7592, 0.382, 0.7079], ["Mg", 0.207, 0.7009, 0.536], ["O", 0.7195, 0.2241, 0.4732], ["Mg", 0.8417, 0.9482, 0.9029], ["Mg", 0.4415, 0.1095, 0.5265], ["O", 0.3649, 0.3727, 0.9832], ["O", 0.6662, 0.1162, 0.6521], ["O", 0.5421, 0.6612, 0.7433], ["O", 0.4952, 0.7052, 0.8485], ["Mg", 0.713, 0.7758, 0.7463], ["Mg", 0.0567, 0.967, 0.6587], ["Mg", 0.6453, 0.5227, 0.7202], ["O", 0.3746, 0.8819, 0.7538], ["O", 0.023, 0.2352, 0.9556], ["Mg", 0.8432, 0.775, 0.6678], ["O", 0.3043, 0.6755, 0.6975], ["O", 0.739, 0.2876, 0.8989], ["O", 0.0345, 0.5698, 0.546], ["Mg", 0.6191, 0.9271, 0.5393], ["O", 0.989, 0.2517, 0.735], ["O", 0.8262, 0.6056, 0.6174], ["O", 0.7223, 0.86, 0.629]]}, "structure_after_r2scan": {"lattice_angstrom": [[10.88, 0.0, 0.0], [0.0, 10.88, 0.0], [0.0, 0.0, 31.574]], "sites_fractional": [["Si", 0.0074, 0.0325, 0.4313], ["Si", 0.2287, 0.2254, 0.4345], ["Si", 0.9764, 0.4704, 0.4232], ["Si", 0.2556, 0.7697, 0.4345], ["Si", 0.4802, 0.9632, 0.4399], ["Si", 0.7658, 0.2677, 0.4275], ["Si", 0.5338, 0.5225, 0.4321], ["Si", 0.7557, 0.7253, 0.4298], ["Si", 0.1319, 0.3677, 0.3879], ["Si", 0.3796, 0.1167, 0.3949], ["Si", 0.1204, 0.8808, 0.3912], ["Si", 0.3734, 0.6258, 0.3937], ["Si", 0.6243, 0.378, 0.3867], ["Si", 0.8745, 0.13, 0.3849], ["Si", 0.6318, 0.8743, 0.3939], ["Si", 0.8787, 0.619, 0.3824], ["Si", 0.0024, 0.2518, 0.343], ["Si", 0.2504, 0.0013, 0.3466], ["Si", 0.0039, 0.7544, 0.3445], ["Si", 0.2542, 0.501, 0.3463], ["Si", 0.496, 0.2464, 0.3467], ["Si", 0.748, 0.9979, 0.3456], ["Si", 0.5018, 0.7495, 0.3478], ["Si", 0.7473, 0.4979, 0.342], ["Si", 0.125, 0.125, 0.3015], ["Si", 0.375, 0.375, 0.3015], ["Si", 0.125, 0.625, 0.3015], ["Si", 0.375, 0.875, 0.3015], ["Si", 0.625, 0.125, 0.3015], ["Si", 0.875, 0.375, 0.3015], ["Si", 0.625, 0.625, 0.3015], ["Si", 0.875, 0.875, 0.3015], ["Si", 0.0, 0.0, 0.2584], ["Si", 0.25, 0.25, 0.2584], ["Si", 0.0, 0.5, 0.2584], ["Si", 0.25, 0.75, 0.2584], ["Si", 0.5, 0.0, 0.2584], ["Si", 0.75, 0.25, 0.2584], ["Si", 0.5, 0.5, 0.2584], ["Si", 0.75, 0.75, 0.2584], ["Si", 0.125, 0.375, 0.2154], ["Si", 0.375, 0.125, 0.2154], ["Si", 0.125, 0.875, 0.2154], ["Si", 0.375, 0.625, 0.2154], ["Si", 0.625, 0.375, 0.2154], ["Si", 0.875, 0.125, 0.2154], ["Si", 0.625, 0.875, 0.2154], ["Si", 0.875, 0.625, 0.2154], ["Si", 0.0, 0.25, 0.1723], ["Si", 0.25, 0.0, 0.1723], ["Si", 0.0, 0.75, 0.1723], ["Si", 0.25, 0.5, 0.1723], ["Si", 0.5, 0.25, 0.1723], ["Si", 0.75, 0.0, 0.1723], ["Si", 0.5, 0.75, 0.1723], ["Si", 0.75, 0.5, 0.1723], ["Si", 0.125, 0.125, 0.1292], ["Si", 0.375, 0.375, 0.1292], ["Si", 0.125, 0.625, 0.1292], ["Si", 0.375, 0.875, 0.1292], ["Si", 0.625, 0.125, 0.1292], ["Si", 0.875, 0.375, 0.1292], ["Si", 0.625, 0.625, 0.1292], ["Si", 0.875, 0.875, 0.1292], ["Si", 0.9997, 0.0016, 0.086], ["Si", 0.2496, 0.2505, 0.0856], ["Si", 0.9999, 0.5026, 0.0862], ["Si", 0.25, 0.7474, 0.0852], ["Si", 0.501, 0.0026, 0.0849], ["Si", 0.7471, 0.2486, 0.0856], ["Si", 0.4976, 0.5036, 0.0856], ["Si", 0.7517, 0.7488, 0.0857], ["Si", 0.1229, 0.3771, 0.0434], ["Si", 0.3752, 0.1299, 0.0405], ["Si", 0.1221, 0.873, 0.0433], ["Si", 0.3715, 0.6226, 0.0391], ["Si", 0.6217, 0.3774, 0.0434], ["Si", 0.8722, 0.1231, 0.042], ["Si", 0.631, 0.8767, 0.0425], ["Si", 0.8766, 0.625, 0.0414], ["Si", 0.9765, 0.2731, 0.0026], ["Si", 0.2656, 0.98, 0.002], ["Si", 0.9855, 0.7664, 0.9981], ["Si", 0.2597, 0.4763, 0.9967], ["Si", 0.48, 0.2787, 0.9982], ["Si", 0.7766, 0.9753, 0.9974], ["Si", 0.4874, 0.7717, 0.0014], ["Si", 0.7665, 0.4807, 0.0009], ["Mg", 0.533, 0.0289, 0.753], ["Mg", 0.0925, 0.5863, 0.91], ["Mg", 0.856, 0.4934, 0.6716], ["Mg", 0.1715, 0.4728, 0.5696], ["Mg", 0.3481, 0.0938, 0.8636], ["O", 0.7746, 0.0032, 0.5483], ["O", 0.7144, 0.1097, 0.7546], ["O", 0.6292, 0.8704, 0.7985], ["O", 0.4579, 0.4734, 0.8959], ["Mg", 0.2971, 0.9923, 0.6879], ["O", 0.0417, 0.8077, 0.5475], ["O", 0.2476, 0.2168, 0.8914], ["O", 0.9326, 0.0856, 0.6388], ["Mg", 0.4898, 0.442, 0.6321], ["Mg", 0.4481, 0.6548, 0.9077], ["O", 0.0439, 0.7202, 0.9535], ["O", 0.4924, 0.6172, 0.6179], ["O", 0.1497, 0.2955, 0.5734], ["Mg", 0.9682, 0.2282, 0.6743], ["Mg", 0.2963, 0.022, 0.7835], ["O", 0.8706, 0.3754, 0.9861], ["O", 0.5197, 0.0234, 0.5823], ["Mg", 0.0989, 0.4221, 0.6511], ["O", 0.9417, 0.4973, 0.8932], ["O", 0.9934, 0.2126, 0.8641], ["Mg", 0.7409, 0.0175, 0.7022], ["O", 0.0193, 0.973, 0.8976], ["Mg", 0.3808, 0.3907, 0.5125], ["O", 0.4901, 0.026, 0.8958], ["Mg", 0.6943, 0.6428, 0.5081], ["O", 0.822, 0.682, 0.7971], ["Mg", 0.2622, 0.7822, 0.8483], ["Mg", 0.9113, 0.3306, 0.9165], ["O", 0.0144, 0.7858, 0.6482], ["Mg", 0.6169, 0.4097, 0.919], ["O", 0.7786, 0.3398, 0.8087], ["O", 0.8259, 0.7414, 0.4766], ["O", 0.875, 0.3677, 0.4407], ["Mg", 0.0798, 0.4042, 0.7445], ["O", 0.8069, 0.775, 0.882], ["Mg", 0.9948, 0.6723, 0.5971], ["Mg", 0.1394, 0.9559, 0.569], ["Mg", 0.1511, 0.1723, 0.7339], ["Mg", 0.8164, 0.21, 0.85], ["O", 0.3996, 0.2724, 0.6305], ["O", 0.3009, 0.773, 0.9079], ["Mg", 0.2416, 0.75, 0.7503], ["O", 0.6018, 0.7424, 0.5467], ["Mg", 0.6414, 0.3519, 0.5111], ["O", 0.7116, 0.5275, 0.9558], ["O", 0.4542, 0.0976, 0.8079], ["Mg", 0.6248, 0.4092, 0.8271], ["O", 0.9203, 0.0039, 0.4713], ["Mg", 0.1339, 0.849, 0.9195], ["Mg", 0.7824, 0.9851, 0.7961], ["Mg", 0.3682, 0.2654, 0.7793], ["O", 0.0102, 0.5278, 0.4682], ["Mg", 0.4598, 0.7846, 0.7053], ["O", 0.1324, 0.9935, 0.7172], ["Mg", 0.7938, 0.4229, 0.5896], ["O", 0.0702, 0.7319, 0.743], ["Mg", 0.9191, 0.4439, 0.515], ["Mg", 0.8033, 0.6093, 0.9088], ["Mg", 0.1119, 0.6633, 0.6834], ["O", 0.2803, 0.0604, 0.5494], ["O", 0.2076, 0.5023, 0.9494], ["O", 0.7367, 0.0209, 0.9505], ["Mg", 0.8117, 0.2688, 0.754], ["O", 0.2704, 0.274, 0.4817], ["O", 0.2221, 0.4572, 0.8568], ["Mg", 0.9807, 0.2217, 0.5874], ["O", 0.117, 0.1283, 0.4504], ["O", 0.2968, 0.6543, 0.7989], ["O", 0.783, 0.6347, 0.7079], ["O", 0.1663, 0.5724, 0.6246], ["Mg", 0.6814, 0.7092, 0.8405], ["Mg", 0.4728, 0.758, 0.7913], ["O", 0.3631, 0.1328, 0.7249], ["Mg", 0.4118, 0.8993, 0.9298], ["Mg", 0.8404, 0.1419, 0.5129], ["O", 0.5455, 0.2549, 0.9532], ["O", 0.8469, 0.885, 0.7192], ["Mg", 0.6432, 0.285, 0.6734], ["O", 0.0079, 0.4935, 0.7912], ["Mg", 0.5693, 0.9501, 0.6467], ["O", 0.6401, 0.6299, 0.4461], ["O", 0.2629, 0.3807, 0.7401], ["O", 0.6431, 0.3578, 0.6162], ["O", 0.5003, 0.271, 0.539], ["Mg", 0.7842, 0.0204, 0.6106], ["O", 0.4979, 0.4169, 0.6953], ["Mg", 0.3904, 0.5251, 0.8375], ["O", 0.0202, 0.0788, 0.547], ["O", 0.9544, 0.9384, 0.8048], ["Mg", 0.6344, 0.1344, 0.9184], ["O", 0.31, 0.7823, 0.5759], ["O", 0.3842, 0.8853, 0.9933], ["O", 0.3162, 0.5406, 0.5405], ["O", 0.5945, 0.909, 0.7094], ["O", 0.4702, 0.4156, 0.7957], ["Mg", 0.0038, 0.8964, 0.7474], ["O", 0.9336, 0.3586, 0.632], ["O", 0.5265, 0.9982, 0.4875], ["O", 0.0206, 0.5125, 0.6988], ["O", 0.7426, 0.0465, 0.8556], ["Mg", 0.3595, 0.9455, 0.5961], ["O", 0.2379, 0.9589, 0.8386], ["O", 0.2025, 0.1819, 0.7962], ["O", 0.8795, 0.8689, 0.9847], ["O", 0.2207, 0.9983, 0.953], ["O", 0.5129, 0.4577, 0.4777], ["Mg", 0.9248, 0.9285, 0.5268], ["O", 0.369, 0.8629, 0.4478], ["Mg", 0.6655, 0.6931, 0.6056], ["O", 0.1599, 0.2575, 0.6696], ["O", 0.4042, 0.8762, 0.6538], ["O", 0.5247, 0.7506, 0.9522], ["Mg", 0.3266, 0.6946, 0.6344], ["Mg", 0.5741, 0.9931, 0.8426], ["O", 0.179, 0.729, 0.4761], ["Mg", 0.1456, 0.2928, 0.8446], ["Mg", 0.1618, 0.1747, 0.5235], ["Mg", 0.0634, 0.0377, 0.8401], ["Mg", 0.3048, 0.3832, 0.911], ["Mg", 0.0032, 0.6861, 0.495], ["Mg", 0.2421, 0.193, 0.6146], ["Mg", 0.9377, 0.7783, 0.8371], ["Mg", 0.4427, 0.6621, 0.5596], ["Mg", 0.5445, 0.2088, 0.5979], ["O", 0.7014, 0.5355, 0.862], ["O", 0.0941, 0.7084, 0.8591], ["Mg", 0.8666, 0.4909, 0.8318], ["Mg", 0.3446, 0.2931, 0.6904], ["O", 0.8687, 0.2925, 0.546], ["O", 0.746, 0.4915, 0.5303], ["O", 0.2063, 0.0108, 0.6281], ["Mg", 0.1398, 0.5745, 0.8197], ["Mg", 0.1117, 0.1218, 0.9207], ["Mg", 0.3917, 0.5161, 0.7397], ["Mg", 0.9302, 0.6175, 0.7508], ["O", 0.7554, 0.3772, 0.708], ["Mg", 0.2035, 0.6971, 0.5367], ["O", 0.7179, 0.223, 0.4737], ["Mg", 0.8381, 0.9437, 0.9027], ["Mg", 0.4382, 0.1069, 0.527], ["O", 0.3635, 0.3692, 0.9838], ["O", 0.6627, 0.1111, 0.6526], ["O", 0.5383, 0.6554, 0.7436], ["O", 0.4912, 0.7005, 0.8487], ["Mg", 0.7088, 0.7711, 0.7463], ["Mg", 0.0535, 0.9622, 0.6588], ["Mg", 0.6413, 0.5182, 0.7198], ["O", 0.3708, 0.877, 0.7542], ["O", 0.0209, 0.2312, 0.956], ["Mg", 0.8402, 0.7697, 0.668], ["O", 0.3008, 0.6709, 0.698], ["O", 0.7358, 0.2825, 0.8991], ["O", 0.0328, 0.5665, 0.5466], ["Mg", 0.6166, 0.924, 0.5396], ["O", 0.9848, 0.2465, 0.7352], ["O", 0.8236, 0.6018, 0.6182], ["O", 0.7191, 0.8552, 0.6295]]}, "definitions": "The barrier for holes is the channel's valence edge less the insulator's, and that for electrons is the insulator's conduction edge less the channel's. By our own rule, the glass's valence edge passes over one filled level for every 20 anions, which in oxides usually puts it 0.2 to 0.7 eV under the highest, and with nitrogen can put it further. Its conduction edge passes over up to as many empty levels that are spread over fewer than ten atoms.", "run_times": ["r²SCAN and HSE06 on the channel's crystal in our DFT code (8 atoms): 26 s on 16 vCPUs (Intel Xeon).", "melt, quench and vibrations of the glass with PET-MAD, 6 runs (132 atoms): 2,167 to 2,276 s each on 4 vCPUs (AMD EPYC).", "r²SCAN relaxation of the glass in our DFT code, 6 runs (132 atoms): 111 to 925 s each on 16 vCPUs (AMD EPYC, Intel Xeon).", "levels of the glass in our DFT code, once with HSE06 and twice with dielectric-dependent PBE0, 6 runs (132 atoms): 323 to 548 s each on 16 vCPUs (AMD EPYC).", "melt and quench of the insulator on the channel with PET-MAD, 10 runs (250 atoms): 1,084 to 1,593 s each on 16 vCPUs (AMD EPYC).", "r²SCAN relaxation of the stack in our DFT code, 10 runs (250 atoms): 84 to 141 s each on 16 vCPUs (AMD EPYC, Intel Xeon)."]}